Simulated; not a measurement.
{"formula": "Rb2Zn(CO3)2", "space_group": "C2/m", "property": "band gap", "method": {"name": "HSE06, without phonons or spin–orbit coupling, but for the values that name the coupling", "program": "dft", "known_error": "In our tests on crystals other than halides to which it gave 4 to 6 eV, HSE06 missed 14 measured band gaps by 0.4 eV on average, nearly always too narrow, and 28 edges of absorption by as much, either way."}, "notes": ["Coordinates of k are in the reciprocal axes of the conventional cell."], "values": {"band_gap_eV": 4.82, "gap_type": "indirect", "valence_top_at": "zone-boundary point k = (1, 0, −0.5)", "conduction_bottom_at": "Γ", "least_direct_gap_eV": 4.95, "least_direct_gap_at": "Γ", "band_gap_with_spin_orbit_eV": 4.82}, "structure": {"cell": {"a": 11.468, "b": 4.982, "c": 6.602, "beta": 116.24}, "sites": [["Rb", "4i", 0.1882, 0, 0.6816], ["Zn", "2a", 0, 0, 0], ["C", "4i", 0.4879, 0, 0.2089], ["O", "4i", 0.368, 0, 0.1515], ["O", "8j", 0.0538, 0.2762, 0.2425]], "relaxed_in": "r²SCAN", "starting_structure": "a calculated one from the Alexandria database"}, "ground_state": {"method": "r²SCAN", "program": "dft", "energy_above_hull_meV_per_atom": 37, "band_gap_eV": 3.47, "magnetic_order": "none"}, "notes_on_the_results": {"notes": ["Spin–orbit coupling doesn't change the gap in r²SCAN on this structure, and so is taken not to change HSE06's."]}, "run_times": {"this_property": ["HSE06 single point with band energies (11 atoms, 36 k-points, bands at 2 k-points): 10 s on 16 vCPUs (Intel Xeon).", "r²SCAN+SOC single point with band energies (11 atoms, 60 k-points, with a search for the band edges over many further k-points): 29 s on 16 vCPUs (Intel Xeon).", "Together these used 10 vCPU-minutes.", "Of these, the runs added for a study of the band edges with spin–orbit coupling (methods run: r²SCAN+SOC) used 7.7 vCPU-minutes.", "A calculation may also rest on runs that weren't added for it."]}}